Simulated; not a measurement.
{"formula": "La(SeO4)F", "space_group": "C2/m", "property": "electronic permittivity and Born charges", "method": {"name": "HSE06 perturbation theory, with the ions held, on the structure from r²SCAN", "program": "dft", "known_error": "In our tests of HSE06 on 19 crystals without moments, the electronic permittivity was typically 2% from the measured one, and at worst 35% too low."}, "notes": ["The indices and the reflectance, at normal incidence, hold well below the gap and above the vibrations, and the polarisability is by Clausius and Mossotti's relation. A single permittivity is a mean over directions, and the single index and the reflectance follow from the mean electronic permittivity. The principal indices are listed lowest first, and the birefringence is their spread.", "Tensors have x along a and y in the plane of a and b, and a Born tensor is that of the atom at its site's listed position, with a row for each direction of the field. An element's sites are numbered in the structure's order.", "The structure's stability wasn't tested in HSE06.", "The remaining notes are on the crystal's structure and ground state.", "The gap in r²SCAN is typically 20 to 30% too narrow, by our tests."], "structure": {"cell": {"a": 9.522, "b": 7.518, "c": 6.933, "beta": 105.54}, "sites": [["La", "4i", 0.2081, 0, 0.1304], ["Se", "4i", 0.3503, 0, 0.726], ["O", "4i", 0.2475, 0, 0.4979], ["O", "4i", 0.4774, 0, 0.2639], ["O", "8j", 0.1898, 0.3291, 0.1462], ["F", "4i", 0.0257, 0, 0.827]], "relaxed_in": "r²SCAN", "starting_structure": "a calculated one from the Alexandria database"}, "values": {"electronic_permittivity": 2.64, "refractive_index": 1.63, "principal_refractive_indices": [1.601, 1.632, 1.642], "birefringence": 0.041, "reflectance_below_the_gap": 0.057, "electronic_polarisability_Å3_per_formula_unit": 10.1, "electronic_permittivity_tensor": [[2.67, 0, -0.01], [0, 2.56, 0], [-0.01, 0, 2.69]], "born_charges_e": [{"site": "La", "mean": 4.29, "tensor": [[4.58, 0, 0.43], [0, 4.06, 0], [0.03, 0, 4.21]]}, {"site": "Se", "mean": 3.66, "tensor": [[3.65, 0, -0.4], [0, 3.4, 0], [0.09, 0, 3.92]]}, {"site": "O1", "mean": -1.56, "tensor": [[-0.93, 0, -0.11], [0, -0.89, 0], [-0.23, 0, -2.86]]}, {"site": "O2", "mean": -1.54, "tensor": [[-2.7, 0, -0.32], [0, -0.83, 0], [-0.25, 0, -1.09]]}, {"site": "O3", "mean": -1.75, "tensor": [[-1.27, 0.39, 0.43], [0.37, -2.51, -0.4], [0.41, -0.35, -1.48]]}, {"site": "F", "mean": -1.33, "tensor": [[-2.07, 0, -0.47], [0, -0.72, 0], [-0.47, 0, -1.21]]}]}, "ground_state": {"method": "r²SCAN", "program": "dft", "energy_above_hull_meV_per_atom": 17, "magnetic_order": "none"}, "run_times": {"this_property": ["HSE06 single point (14 atoms, 12 k-points): 11 s on 16 vCPUs (Intel Xeon).", "HSE06 DFPT permittivity and Born charges with their ground state (14 atoms, 12 k-points, further k-points of its own for the field's response): 98 s on 16 vCPUs (Intel Xeon).", "Together these used 29 vCPU-minutes."]}}